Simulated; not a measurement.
{"formula": "CuScSb2S5", "space_group": "Cmc2_1", "property": "point defect", "of": {"defect": "interstitial H"}, "method": {"name": "r²SCAN+rVV10 supercell at one k-point, searched from several starting structures in PBEsol, corrected for its size, and set against HSE06's band edges", "program": "VASP 6.6.1, with our DFT code for the band edges and the permittivity, and pydefect 0.10.1 for the correction", "known_error": "Hydrogen's levels were 0.07 eV from measured ones on average in eight semiconductors; formation energies were 0.5 eV off for Schottky and Frenkel pairs, nearly all in halides, and a like calculation of neutral oxygen vacancies was 0.8 eV off."}, "notes": ["Charges from +1 to −1 were calculated, in a supercell of 54 atoms whose images lie 10.6 Å apart. There, at one mean-value k-point, away from Γ, VASP relaxed twelve defect structures with PBEsol, and then, with r²SCAN+rVV10, the best at each charge that the defect held. A relaxation stops, often at its first step in the second functional, once it is predicted to gain under 4 meV more in the first or 8 meV in the second, and that gain is counted. One that runs out of steps may have up to 50 meV left. The size correction (after Kumagai and Oba) uses a static permittivity of 13 to 40 by axis.", "H₂ is taken as no richer than at 1000 K and 1 bar, and all else is at 0 K. Steam and hydrogen's other gaseous compounds are counted only as solids at 0 K, so in a crystal that hydrogen reduces easily the true formation energy is higher.", "Only its likeliest places were calculated, so a lower one may have been missed. Only the nearest neighbours are listed, so longer bonds may be left out.", "The remaining notes are on the crystal's structure and ground state.", "r²SCAN+rVV10 puts Cu's and Ag's filled d levels too high, so such a compound's gap is typically 0.6 to 1.1 eV too narrow, and can close."], "values": {"host_band_gap_eV": 1.58, "stable_charges": [1, -1], "transition_levels": [{"charges": "+1/-1", "above_valence_band_eV": 1.01, "below_conduction_band_eV": 0.56}], "formation_energy_with_fermi_level_at_valence_band_top_eV": {"+1": 0.48, "-1": 2.52}, "formation_energy_with_fermi_level_in_mid_gap_eV": 1.27, "growth_for_these_energies": {"favours_the_defect": "most", "chemical_potentials_from_elements_at_0_K_eV": {"H": -0.71}, "in_equilibrium_with": ["H₂ gas at 1000 K and 1 bar"]}}, "structure": {"cell": {"a": 3.777, "b": 17.925, "c": 11.718}, "sites": [["Cu", "4a", 0, 0.0737, 0], ["Sc", "4a", 0, 0.2997, 0.4495], ["Sb", "4a", 0, 0.3491, 0.7845], ["Sb", "4a", 0, 0.4123, 0.1866], ["S", "4a", 0, 0.0058, 0.163], ["S", "4a", 0, 0.1524, 0.4346], ["S", "4a", 0, 0.189, 0.0922], ["S", "4a", 0, 0.2115, 0.795], ["S", "4a", 0, 0.4412, 0.395]], "relaxed_in": "r²SCAN+rVV10", "starting_structure": "a calculated one from the Alexandria database"}, "ground_state": {"method": "r²SCAN+rVV10", "program": "our DFT code", "energy_above_hull_meV_per_atom": 16, "magnetic_order": "none"}, "notes_on_the_results": {"notes": ["Aligned by the mean electrostatic potential, HSE06's valence-band top lies 0.50 eV below r²SCAN+rVV10's, and its conduction-band bottom 0.12 eV above r²SCAN+rVV10's, whose gap is 0.97 eV with the supercell's settings. These values leave out spin–orbit coupling, which narrows the ground state's gap by 0.02 eV. Unless it is said below, a deep level stays put while those edges move, so its depth changes by that edge's shift.", "The level (+1/−1) takes more than one electron at once (negative U), and there the charge 0 lies 0.55 eV higher by a hydrogen-like estimate.", "At a charge of +1, it has 1 S at 1.37 Å. At a charge of −1, it has 1 Sb at 1.72 Å, and one Sb atom has moved 0.7 Å towards it."]}, "run_times": {"this_property": ["Our DFT code, r²SCAN single point, 2 runs (18 atoms): 16 s (24 k-points) and 47 s (120 k-points) on 4 vCPUs (AMD EPYC).", "Our DFT code, r²SCAN single point with band energies, 2 runs (18 atoms, 81 k-points): 16 s (bands at 16 k-points) and 26 s (bands at 86 k-points) on 16 vCPUs (AMD EPYC).", "Our DFT code, HSE06 single point with band energies (18 atoms, 60 k-points, bands at 2 k-points): 2.4 min on 32 vCPUs (Intel Xeon).", "Our DFT code, r²SCAN single point with band energies (18 atoms, 81 k-points, bands at 4 k-points): 25 s on 4 vCPUs (Intel Xeon).", "Our DFT code, r²SCAN DFPT Γ-point phonons, permittivity and Born charges with their ground state (18 atoms, 81 k-points, further k-points of its own for the field's response): 2.3 min on 16 vCPUs (Intel Xeon).", "pydefect, finite-size charge corrections, 12 runs: 2 to 3 s each on 4 vCPUs (AMD EPYC), summing to 33 s.", "Its runs, timed or not, include those on the perfect crystal, and any on an element, but not those behind its hull of competing phases."]}}